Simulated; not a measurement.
{"material": "P-6m2 MoC(10-10) on Pm-3m ZrRh₃(100)", "family": "joints between two conductors", "design": {"substrate": "ZrRh3", "film": "MoC", "fit": 1}, "method": "One abrupt interface between two stoichiometric slabs in vacuum, at 0 K, with the film strained to the substrate. Indices are on the axes of each space group's standard setting. Each crystal was relaxed beforehand in r²SCAN+rVV10 in VASP. The learned potential PET-MAD ranked its faces and endings, and with D3 chose the arrangement, and but for magnetic metals and some other magnets set the film's thinning and inner displacements and each slab's far face, which DFT holds as they are. r²SCAN+rVV10 in our DFT code (PAW, 480 eV, dipole correction) relaxed up to 6 Å on each side of the interface, and the same atoms of each slab alone, for up to three pairs of endings. The values are those of the pair with the highest work of separation less the cost of its two cuts, which is the potential's less what the bare slabs gain in DFT.", "check_against_measurements": {"summary": "The works were compared with published values for 30 pairs. The 6 pairs of solid elements, whose values rest on estimated surface energies, were 0.27 J/m² off (root mean square), but the 24 of a metal on a carbide, nitride or boride, mostly measured as liquid drops and then raised by 28% (the median by which the solid metals' calculated surface energies exceed their liquids' measured surface tensions), were 1.3 J/m² too high on average, and their differences hardly beat predicting none (1.15 against 1.26 J/m²). The work functions of 41 faces, nearly all of elements, were 0.31 eV off, and 0.11 eV too low on average. Works between other compounds, and the distance, are unchecked. About a fifth of the library was added after this comparison: most of its magnets, ordered alloys and semimetals, every crystal of over 24 atoms, and those with Pr, Nd or a noble gas.", "properties": {"work of separation": {"bar": "missed, with an error in a change of 1.18 J/m², against a bar of 0.45 and 1.44 for predicting no change", "least_change_taken_as_resolved": "1.45 J/m²"}, "contact potential": {"bar": "missed, with an error in a change of 0.41 eV, against a bar of 0.30 and 0.82 for predicting no change", "least_change_taken_as_resolved": "0.45 eV"}}}, "warnings": ["Nothing tests how far the two crystals would react in time, or whether this interface could be grown. Other faces, endings or oxygen contents can give very different values."], "substrate": {"formula": "ZrRh3", "space_group": "Pm-3m", "lattice_lengths_A": [3.922, 3.922, 3.922], "face": "(100)", "cells_in_the_ending": 1, "outer_planes_before_relaxing": "Rh₂, ZrRh at 2.0 Å", "on_the_relaxed_bare_face": "each element's outermost atom lies at a depth of 0.0 Å for Rh and 1.9 Å for Zr", "bare_work_function_eV": 4.81}, "film": {"formula": "MoC", "space_group": "P-6m2", "lattice_lengths_A": [2.909, 2.909, 2.82], "face": "(10-10)", "cells_in_the_ending": 1, "outer_planes_before_relaxing": "C, Mo at 0.8 Å, C at 2.5 Å", "on_the_relaxed_bare_face": "each element's outermost atom lies at a depth of 0.0 Å for C and 0.7 Å for Mo", "note": "The lattice lengths are the unstrained crystal's, and the bare levels the strained film's.", "bare_work_function_eV": 5.68}, "fit": "2 cells of MoC(10-10) on 1 of ZrRh₃(100), with [1-21-3] along [010], in 15.4 Å² and 32 atoms; the film is strained by −1.7% and −4.7% in the plane and +1.7% along its normal", "values": {"work_of_separation_J_per_m2": 5.97, "shortest_distance_across_A": 2.07, "contact_potential_eV": 0.87}, "standard_errors": {"work_of_separation_J_per_m2": 0.05, "contact_potential_eV": 0.14, "shortest_distance_across_A": 0.03}, "definitions": {"work_of_separation_J_per_m2": "The energy to part the interface into two relaxed slabs, with the film still strained.", "shortest_distance_across_A": "The shortest distance between an atom of the substrate and one of the film.", "contact_potential_eV": "The film's work function less the substrate's, on the bare faces that join.", "standard_errors": "Rough allowances for tied endings, a field in a slab, charge in r²SCAN's bands or a semimetal's gap on the k-mesh. They aren't statistical, and leave out the method's own error."}, "search": ["the learned potential PET-MAD, with D3's dispersion, relaxed 32 placings of 2 pairs of endings, and has a work of separation of 6.23 J/m² for this one", "ZrRh₃ ends, before relaxing and in one cell of its face, in Rh₂, ZrRh at 2.0 Å", "MoC ends, before relaxing and in one cell of its face, in C, Mo at 0.8 Å, C at 2.5 Å"], "other_endings": ["in the same DFT with ZrRh₃ ending in ZrRh, Rh₂ at 2.0 Å, which ranks 0.11 J/m² behind: contact potential +1.15 eV and work of separation 5.86 J/m², with a bare work function of 4.52 eV for ZrRh₃ and C–Rh nearest across (its joined cell's furthest atom, of Zr, moved 0.14 Å)", "another pair of endings ties with the first, in this ranking or in the potential's alone, so its values could have come first"], "bonding": "shortest distance across 2.07 Å (C–Rh, the film's atom first); contacts within 1.17 times their covalent radii and 0.7 Å of both atoms' shortest: C–Rh 26.0 per nm² at 2.07 Å", "structure": {"cell_A": [[3.922, 0.0, 0.0], [0.0, 3.922, 0.0], [0.0, 0.0, 35.84]], "symbols": "Zr Rh Rh Rh Zr Rh Rh Rh Zr Rh Rh Rh Mo C Mo C Mo C Mo C Mo C Mo C Mo C Mo C Mo C Mo C", "substrate_atoms": 12, "positions_from_the_learned_potential_A": [[0.0, 3.92, 6.8], [1.96, 1.96, 6.73], [3.92, 1.96, 8.65], [1.96, 3.92, 8.65], [3.92, 0.0, 10.63], [1.96, 1.96, 10.61], [3.92, 1.96, 12.56], [1.96, 0.0, 12.56], [0.0, 0.0, 14.49], [1.96, 1.96, 14.54], [0.0, 1.96, 16.52], [1.96, 0.0, 16.52], [2.95, 2.94, 29.11], [0.98, 2.94, 28.33], [1.96, 0.0, 26.63], [0.0, 3.92, 25.75], [2.95, 2.94, 24.07], [0.99, 2.94, 23.19], [1.97, 0.0, 21.51], [0.0, 3.92, 20.64], [0.98, 0.98, 18.95], [0.99, 2.93, 18.09], [0.99, 0.98, 29.11], [2.95, 0.98, 28.33], [0.0, 1.96, 26.63], [1.96, 1.96, 25.75], [0.98, 0.98, 24.07], [2.95, 0.98, 23.19], [0.01, 1.96, 21.51], [1.96, 1.96, 20.64], [2.95, 2.94, 18.95], [2.93, 0.99, 18.09]], "relaxed_positions_A": [[0.0, 3.92, 6.8], [1.96, 1.96, 6.73], [3.92, 1.96, 8.65], [1.96, 3.92, 8.65], [3.92, 0.0, 10.63], [1.96, 1.96, 10.61], [3.92, 1.96, 12.57], [1.96, 0.0, 12.57], [-0.0, 0.0, 14.48], [1.96, 1.96, 14.52], [0.0, 1.96, 16.55], [1.96, 0.0, 16.55], [2.94, 2.94, 29.13], [0.98, 2.94, 28.35], [1.96, 0.0, 26.65], [-0.0, 3.92, 25.77], [2.94, 2.94, 24.09], [0.98, 2.94, 23.21], [1.96, 0.0, 21.53], [0.0, 3.92, 20.64], [0.98, 0.98, 18.97], [0.99, 2.93, 18.09], [0.98, 0.98, 29.13], [2.94, 0.98, 28.35], [0.0, 1.96, 26.65], [1.96, 1.96, 25.77], [0.98, 0.98, 24.09], [2.94, 0.98, 23.21], [0.0, 1.96, 21.53], [1.96, 1.96, 20.64], [2.94, 2.94, 18.97], [2.93, 0.99, 18.09]], "largest_force_eV_per_A": 0.023}, "run_times": ["structure search with the learned potential PET-MAD and D3 (32 atoms): 53 s on 16 vCPUs (AMD EPYC).", "r²SCAN+rVV10 relaxation of a slab in our DFT code, 5 runs (12 to 32 atoms): 20 to 96 s each on 16 vCPUs (AMD EPYC, Intel Xeon).", "r²SCAN+rVV10 single point of a slab in our DFT code, 5 runs (12 to 32 atoms): 11 to 88 s each on 16 vCPUs (AMD EPYC, Intel Xeon)."]}